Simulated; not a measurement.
{"formula": "RbLiCu2(SO4)2(OH)·H2O", "space_group": "Cm", "property": "effective masses", "method": {"name": "r²SCAN without spin–orbit coupling or phonons, as the bare bands' conductivity masses, averaged over each edge's carriers at 300 K", "program": "The DFT code and BoltzTraP2 26.3.1"}, "notes": ["A carrier's mass is the harmonic mean over directions.", "The distance to the next band is the least at one k-point, among the states within 0.1 eV of the edge.", "A density-of-states mass is that of one band with both spins which would hold as many carriers.", "The moments are held in their order, which a real crystal may have lost at 300 K. Another order, even of nearly the same energy, can halve or double a heavy mass.", "Values are capped at 50 mₑ. A heavier mass is only rough, and the interpolation's noise can make it far too light.", "Coordinates of k are in the reciprocal axes of the conventional cell.", "The remaining notes are on the crystal's structure and ground state.", "r²SCAN binds monovalent Cu in oxides too weakly against divalent Cu and the metal, by about 0.1 eV for each Cu atom in our test against measurement. So it makes Cu₂O unstable against CuO and Cu, though the real one is stable.", "r²SCAN can choose the wrong magnetic order, or give one to a crystal that really has none."], "caution": "Some of these results are doubtful; see the notes after them.", "values": {"electron_mass_mₑ": 12, "electron_masses_by_direction_mₑ": {"along b": 4.7, "at 9° from a": 38, "at 9° from the normal to the ab plane": "over 50"}, "electron_density_of_states_mass_mₑ": 9.7, "effective_density_of_conduction_states_at_300_K_per_cm3": 7.6e+20, "conduction_bottom_at": "near k = (0.03, 0.44, −0.49)", "distance_to_the_next_conduction_band_of_its_spin_eV": 2.3, "distance_to_the_conduction_bottom_of_the_other_spin_eV": 2.33, "hole_mass_mₑ": 43, "hole_masses_by_direction_mₑ": {"along b": 33, "at 6° from [10−1]": 37, "at 8° from [101]": "over 50"}, "hole_density_of_states_mass_mₑ": 10, "effective_density_of_valence_states_at_300_K_per_cm3": 8.4e+20, "valence_top_at": "zone-boundary point k = (1, 0, 0)", "distance_to_the_next_valence_band_of_its_spin_eV": 0.8, "distance_to_the_valence_top_of_the_other_spin_eV": 0.91}, "structure": {"cell": {"a": 9.704, "b": 6.274, "c": 7.657, "beta": 105.92}, "sites": [["Rb", "2a", -0.0042, 0, -0.0044], ["Li", "2a", 0.3309, 0, 0.7733], ["Cu", "4b", 0.1847, 0.2541, 0.4508], ["H", "2a", 0.0779, 0, 0.6272], ["H", "2a", 0.7091, 0, 0.1783], ["H", "2a", 0.8547, 0, 0.3269], ["S", "2a", 0.3808, 0, 0.2097], ["S", "2a", 0.5869, 0, 0.7658], ["O", "2a", 0.1603, 0, 0.5801], ["O", "2a", 0.2619, 0, 0.302], ["O", "2a", 0.3158, 0, 0.0117], ["O", "2a", 0.6793, 0, 0.6349], ["O", "2a", 0.6837, 0, 0.9511], ["O", "2a", 0.7521, 0, 0.3121], ["O", "4b", -0.0072, 0.3104, 0.7326], ["O", "4b", 0.4682, 0.1944, 0.265]], "relaxed_in": "r²SCAN", "starting_structure": "a calculated one from the Alexandria database"}, "ground_state": {"method": "r²SCAN", "program": "dft", "energy_above_hull_meV_per_atom": 57, "magnetic_order": "ferromagnetic", "kind_of_order_is_decided_in_this_method": false}, "notes_on_the_results": {"notes": ["Electrons, whose edge lies at a point near k = (0.03, 0.44, −0.49): 4.67 mₑ along b, 38.5 at 9° from a and 110 at 9° from the normal to the ab plane, with a harmonic mean of 12.0. Their density-of-states mass, that of one band with both spins which would hold as many carriers as all their valleys do, is 9.68 mₑ. At the edge's own wavevector, the next band of its spin lies 3.97 eV higher. Among the states within 0.1 eV of the edge, that vertical distance falls to about 2.30 eV. The other spin's edge lies about 2.33 eV higher.", "Holes, whose edge lies at the zone-boundary point k = (1, 0, 0): 33.3 mₑ along b, 36.9 at 6° from [10−1] and 78 at 8° from [101], with a harmonic mean of 43.0. Their density-of-states mass, that of one band with both spins which would hold as many carriers as all their valleys do, is 10.4 mₑ. At the edge's own wavevector, the next band of its spin lies 1.00 eV lower. Among the states within 0.1 eV of the edge, that vertical distance falls to about 0.80 eV. The other spin's edge lies about 0.91 eV lower.", "The gap of these bands, 0.25 eV, is well under HSE06's, 0.76, but HSE06 can overstate the gaps of such compounds, so either may be the nearer.", "The remaining notes are on the crystal's structure and ground state.", "Another structure of this formula, one from the Materials Project in space group P1, lies 13 meV per atom below the crystal.", "The magnetic order is undecided, since the lowest states are too close to rank with confidence.", "Without a U, the gap in r²SCAN of a compound with moments on an open d shell can be several times too narrow."], "on_the_method": {"known_error": "We have no test on magnets or on bands as narrow as its electrons' and holes', whose masses depend strongly on the functional, and whose real carriers often hop as small polarons."}}, "run_times": {"this_property": ["r²SCAN single point with band energies, 5 runs (19 atoms, 192 k-points, spin-polarised): from 23 s (bands at 72 k-points) to 1.7 min (bands at 320 k-points) on 16 vCPUs (Intel Xeon), summing to 4.8 min.", "BoltzTraP2, band interpolation and Boltzmann transport (19 atoms, 2 bands, 206 irreducible k-points): 3 s on 4 vCPUs (Intel Xeon).", "Together these used 77 vCPU-minutes."]}}